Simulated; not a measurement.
{"formula": "SrPdSn2Ge", "space_group": "I4mm", "property": "Bader charges", "method": {"name": "r²SCAN, with Bader's analysis of the density", "program": "our DFT code", "known_error": "In our tests on over 100 crystals, our DFT code's and VASP's mean charges of an element differed by 0.01 e in the median, and by about 0.3 e at most, in perchlorates, where our DFT code's match a calculation with all the electrons."}, "notes": ["A Bader charge is not an oxidation state: in a salt it's usually smaller, and in an alloy it also counts how the atoms share the space.", "Our own script averages the atoms' charges, and gives any maximum of the density on a bond between two like atoms of a non-metal or metalloid to those atoms.", "Electrons between the atoms, as in an electride, count as an atom's unless the density has a maximum there.", "The values leave out spin–orbit coupling."], "structure": {"cell": {"a": 4.694, "c": 11.005}, "sites": [["Sr", "2a", 0, 0, 0], ["Pd", "2a", 0, 0, 0.3633], ["Sn", "4b", 0, 0.5, 0.2445], ["Ge", "2a", 0, 0, 0.586]], "relaxed_in": "r²SCAN", "starting_structure": "a calculated one from the Open Quantum Materials Database"}, "values": {"mean_charges_e": {"Sr": 1.42, "Pd": -0.92, "Sn": 0.03, "Ge": -0.56}, "mean_basin_volumes_Å3": {"Sr": 20.1, "Pd": 24.2, "Sn": 25.9, "Ge": 25.2}}, "ground_state": {"method": "r²SCAN", "program": "our DFT code", "energy_above_hull_meV_per_atom": 0, "magnetic_order": "none"}, "run_times": {"this_property": ["Our DFT code, r²SCAN single point with Bader charges (5 atoms, 864 k-points): 26 s on 4 vCPUs (AMD EPYC)."]}}